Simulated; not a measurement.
{"formula": "Ba4RhI4", "space_group": "C2/m", "property": "relaxed structure and formation energy", "method": {"name": "r²SCAN+rVV10", "program": "our DFT code"}, "notes": ["A learned potential took the relaxation's first steps, and DFT finished it. No distortion of lower symmetry was looked for, except any that an order of spins or orbitals brings, so the crystal may be unstable against one.", "The values with spin–orbit coupling rest on a further run, with no atom moved. All the others leave it out. In our tests on six compounds, our DFT code and VASP differed by 0.01 eV per atom on average in the coupling's effect on the formation energy.", "The hull is built from a list of measured and predicted phases of these elements, in the same method. Most of those were relaxed by a learned potential and then loosely by DFT, which in a few left the potential's cell as it was.", "In our tests the cohesive energies of 22 transition metals missed by 0.4 eV per atom on average, and a compound carries its elements' errors in proportion.", "The states at the Fermi level are averaged over about 0.1 eV.", "A label such as Ba1 counts that element's sites, in the structure's order.", "The formation energy is relative to bcc Ba, fcc Rh and solid I₂.", "Our list of phases has no other structure of this formula, so none was compared."], "structure": {"cell": {"a": 16.829, "b": 4.684, "c": 11.629, "beta": 120.82}, "sites": [["Ba", "4i", 0.1702, 0, 0.2629], ["Ba", "4i", 0.4201, 0, 0.1006], ["Rh", "2a", 0, 0, 0], ["I", "4i", 0.2015, 0, 0.8017], ["I", "4i", 0.3909, 0, 0.5733]], "relaxed_in": "r²SCAN+rVV10", "before_relaxation": {"source": "a calculated one from the Alexandria database", "space_group": "C2/m", "cell": {"a": 17.269, "b": 4.78, "c": 12.098, "beta": 121.47}, "sites": [["Ba", "4i", 0.174, 0, 0.26], ["Ba", "4i", 0.4226, 0, 0.0987], ["Rh", "2a", 0, 0, 0], ["I", "4i", 0.2033, 0, 0.8077], ["I", "4i", 0.3854, 0, 0.5838]]}}, "values": {"formation_energy_eV_per_atom": -1.479, "energy_above_hull_meV_per_atom": 15, "cohesive_energy_eV_per_atom": 3.76, "band_gap_eV": 0.0, "states_at_fermi_level_per_eV_per_atom": 0.32, "unenhanced_sommerfeld_coefficient_mJ_per_K2_per_mol_of_atoms": 0.76, "density_g_per_cm3": 4.89, "volume_Å3_per_atom": 43.73, "magnetic_order": "none", "formation_energy_with_spin_orbit_eV_per_atom": -1.466, "band_gap_with_spin_orbit_eV": 0.0, "states_at_fermi_level_with_spin_orbit_per_eV_per_atom": 0.32, "dimensions_of_bonding": 3, "is_polar": false, "nearest_neighbours_Å": {"Ba–Rh": 2.93, "Ba–I": 3.48}, "neighbours": {"Ba1": "1 Rh at 2.93 Å and 5 I (2 at 3.49, 2 at 3.52 and 1 at 3.62 Å)", "Ba2": "2 Rh at 3.21 Å and 4 I (1 at 3.48, 1 at 3.54 and 2 at 3.65 Å)", "Rh": "6 Ba (2 at 2.93 and 4 at 3.21 Å) [octahedron, angles 86 to 94°]", "I1": "5 Ba (2 at 3.52, 1 at 3.54 and 2 at 3.65 Å)", "I2": "4 Ba (1 at 3.48, 2 at 3.49 and 1 at 3.62 Å)"}, "lowest_mixture_of_other_formulas": [{"formula": "Ba3RhI2", "space_group": "C2/m", "share_of_atoms": 0.667, "formation_energy_eV_per_atom": -1.193, "structure_is_from": "Alexandria"}, {"formula": "BaI2", "space_group": "Pnma", "share_of_atoms": 0.333, "formation_energy_eV_per_atom": -2.096, "structure_is_from": "the Materials Project"}], "energy_above_that_mixture_meV_per_atom": 15}, "notes_on_the_results": {"notes": ["Through its 5 I, Ba1 shares edges with 5 Ba, and corners with 7 Ba (Ba–I–Ba 76 to 175°). Through its 4 I, Ba2 shares edges with 3 Ba, and corners with 9 Ba (Ba–I–Ba 76 to 175°). That count leaves out Rh.", "No lower state came from starting with parallel or opposed spins. The relaxation ended with a net 0.09 μB in its cell of 9 atoms, which counts as only a trace, so the final run had no spin."], "on_the_method": {"known_error": "On compounds with a large volume per atom in our tests, it missed measured formation enthalpies by 0.06 eV per atom and volumes by 1.7% on average. Its competing phases and elements may have used any of our builds. Put on one zero, their energies agreed within 0.13 meV per atom in nine of ten, but about one magnetic run in fifty ended in another state."}}, "run_times": {"relaxation_and_ground_state": ["The learned potential PET-MAD, first guess at the structure, which DFT may not use (9 atoms): 15 s on 4 vCPUs (AMD EPYC).", "Our DFT code, r²SCAN+rVV10 single point (9 atoms, 30 k-points, spin-polarised): 27 s on 4 vCPUs (Intel Xeon).", "Our DFT code, r²SCAN+rVV10 single point, 9 runs (light settings): from 6 s (9 atoms, 120 k-points) to 36 s (18 atoms, 60 k-points, spin-polarised) on 16 vCPUs (Intel Xeon), summing to 2.6 min.", "Our DFT code, r²SCAN+rVV10 relaxation, 3 runs (9 atoms): from 25 s (240 k-points, 4 steps) to 2.0 min (108 k-points, spin-polarised, 8 steps) on 16 vCPUs (Intel Xeon), summing to 4.1 min.", "Our DFT code, r²SCAN+rVV10 single point with band energies (9 atoms, 120 k-points, bands at 168 k-points): 76 s on 16 vCPUs (Intel Xeon).", "Our DFT code, r²SCAN+rVV10 single point with density of states (9 atoms, 54 k-points, 432-point k-mesh for the density of states): 18 s on 16 vCPUs (Intel Xeon).", "Our DFT code, r²SCAN+rVV10+SOC single point with density of states (9 atoms, 54 k-points, 432-point k-mesh for the density of states): 39 s on 16 vCPUs (Intel Xeon).", "Together these used 2.4 vCPU-hours."]}}